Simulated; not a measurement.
{"formula": "Ca2CuAu3Al4", "space_group": "P-4m2", "property": "electric field gradients and quadrupole couplings", "method": {"name": "r²SCAN", "program": "dft", "known_error": "In our tests on 74 crystals, 83 quadrupole couplings of various elements lay typically 10% from the measured ones, and within 25% four times in five, though small ones can be far off."}, "notes": ["Spin–orbit coupling is left out, which can move the gradients at and beside Au. In our tests it moved some heavy elements' by next to nothing, and Bi's in Bi₂Se₃ by over half."], "caution": "Some of these results are doubtful; see the notes after them.", "structure": {"cell": {"a": 4.298, "c": 10.582}, "sites": [["Ca", "2g", 0, 0.5, 0.2454], ["Cu", "1a", 0, 0, 0], ["Au", "1b", 0.5, 0.5, 0], ["Au", "2g", 0, 0.5, 0.6375], ["Al", "1c", 0.5, 0.5, 0.5], ["Al", "1d", 0, 0, 0.5], ["Al", "2g", 0, 0.5, 0.8764]], "relaxed_in": "r²SCAN", "starting_structure": "a calculated one from the Alexandria database"}, "values": {"sites": null}, "ground_state": {"method": "r²SCAN", "program": "dft", "energy_above_hull_meV_per_atom": 33, "magnetic_order": "none"}, "notes_on_the_results": {"notes": ["The gradients are for atoms at rest. Vzz is the tensor's principal value of largest size, in 10²¹ V/m², and η its asymmetry. C_Q is the size of eQVzz/h, for ¹⁹⁷Au, which has spin 3/2 and Q = +547 mb (Stone, IAEA, INDC(NDS)-0833, 2021). A site's number counts its element's sites in the structure's order. None is given as a value, since a gradient at Au didn't settle.", "At Au1, Vzz = +4.23 along c and η = 0, so ¹⁹⁷Au has C_Q = 56.0 MHz and its NQR line at 28.0 MHz.", "The gradient at Au2 didn't settle, since its Vzz of about −0.62 changes by 0.31 on a coarser mesh of k-points.", "By Löwdin's projections, Au1's d orbitals hold 9.59 electrons, and dxy + dx²−y² − (dxz + dyz)/2 − dz² is −0.01, with z along the axis of Vzz. These counts move charge from anions to cations, so they compare only between sites with like neighbours, and to about 0.03 electron. A positive imbalance makes Vzz more positive, but uneven p orbitals, which aren't counted, often outweigh it.", "Vzz at other sites: Ca +1.09, Cu +0.84, Al1 −0.45, Al2 −0.42, Al3 +0.62.", "At another element's site that isn't called unsure, a coarser mesh of k-points may change the gradient by up to a quarter, or by 0.04 × 10²¹ V/m² where it is small."]}, "run_times": {"this_property": ["r²SCAN single point with electric field gradients (10 atoms, 1,960 k-points, 800 eV cutoff): 60 s on 16 vCPUs (AMD EPYC).", "r²SCAN single point with electric field gradients (10 atoms, 968 k-points, 800 eV cutoff): 1.9 min on 4 vCPUs (AMD EPYC).", "r²SCAN single point (10 atoms, 432 k-points): 30 s on 4 vCPUs (AMD EPYC).", "Together these used 25 vCPU-minutes."]}}